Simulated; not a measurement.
{"formula": "Rb3NaBe2F8", "space_group": "P-3m1", "property": "relaxed structure and formation energy", "method": {"name": "r²SCAN", "program": "dft", "known_error": "On oxides and halides in our tests, it missed measured formation enthalpies by 0.07 eV per atom and volumes by 1% on average. Its competing phases and elements may have used any of our builds. Put on one zero, their energies agreed within 0.13 meV per atom in nine of ten, but about one magnetic run in fifty ended in another state."}, "notes": ["The hull is built from a list of measured and predicted phases of these elements, in the same method. Most of those were relaxed by a learned potential and then loosely by DFT, which in a few left the potential's cell as it was.", "A label such as Rb1 counts that element's sites, in the structure's order.", "The formation energy is relative to bcc Rb, bcc Na, hcp Be and F₂ molecules.", "Our list of phases has no other structure of this formula, so none was compared.", "The gap of a halide in r²SCAN is typically 25 to 35% too narrow, by our tests."], "caution": "Some of these results are doubtful; see the notes after them.", "values": {"formation_energy_eV_per_atom": -3.3, "energy_above_hull_meV_per_atom": 0, "cohesive_energy_eV_per_atom": 4.58, "band_gap_eV": 7.77, "gap_is_direct": false, "least_direct_gap_eV": 7.85, "density_g_per_cm3": 3.53, "volume_Å3_per_atom": 15.09, "magnetic_order": "none", "dimensions_of_bonding": 3, "is_polar": false, "nearest_neighbours_Å": {"Be–F": 1.51, "Na–F": 2.28, "Rb–F": 2.69}, "neighbours": {"Rb1": "12 F (6 at 3.00 and 6 at 3.32 Å)", "Rb2": "10 F (1 at 2.69, 6 at 2.87 and 3 at 3.04 Å)", "Na": "6 F at 2.28 Å [NaF₆ octahedron]", "Be": "4 F (1 at 1.51 and 3 at 1.57 Å) [BeF₄ tetrahedron]", "F1": "1 Be at 1.51 Å and 4 Rb (1 at 2.69 and 3 at 3.32 Å)", "F2": "1 Be at 1.57 Å, 1 Na at 2.28 Å and 4 Rb (2 at 2.87, 1 at 3.00 and 1 at 3.04 Å)"}, "shortest_distances_of_other_pairs_Å": {"Rb–Be": 3.24, "Rb–Na": 3.56, "Na–Be": 3.82}, "lowest_mixture_of_other_formulas": [{"formula": "Rb2BeF4", "space_group": "Pnma", "share_of_atoms": 0.75, "formation_energy_eV_per_atom": -3.31, "structure_is_from": "the Materials Project"}, {"formula": "Na2BeF4", "space_group": "Pnma", "share_of_atoms": 0.25, "formation_energy_eV_per_atom": -3.252, "structure_is_from": "the Materials Project"}], "energy_above_that_mixture_meV_per_atom": -4}, "measured": ["Measured at an unlisted temperature: a = 5.805 Å and c = 7.556 Å (Pontonnier et al., Materials Research Bulletin, 1972; COD 1008068). The relaxed volume is 4.2% smaller. In the measured cell, the relaxed fractional coordinates put every atom within 0.24 Å of its measured place.", "Measured: volume 15.75 Å³/atom (diffraction)."], "structure": {"cell": {"a": 5.722, "c": 7.452}, "sites": [["Rb", "1a", 0, 0, 0], ["Rb", "2d", "1/3", "2/3", 0.3232], ["Na", "1b", 0, 0, 0.5], ["Be", "2d", "1/3", "2/3", 0.7585], ["F", "2d", "1/3", "2/3", 0.9617], ["F", "6i", 0.1857, 0.8143, 0.6816]], "relaxed_in": "r²SCAN", "before_relaxation": {"source": "a measured one from the Crystallography Open Database", "space_group": "P-3m1", "cell": {"a": 5.805, "c": 7.556}, "sites": [["Rb", "1a", 0, 0, 0], ["Rb", "2d", "1/3", "2/3", 0.355], ["Na", "1b", 0, 0, 0.5], ["Be", "2d", "1/3", "2/3", 0.757], ["F", "2d", "1/3", "2/3", 0.958], ["F", "6i", 0.188, 0.812, 0.673]]}}, "notes_on_the_results": {"notes": ["DFT reaches this structure both by itself and after a learned potential has taken the relaxation's first steps. Its relaxation looked for no distortion of lower symmetry, except any that an order of spins or orbitals brings. A separate calculation of its harmonic phonons, in the same method, gave an imaginary mode. That may mean that the crystal would distort at 0 K. These values are for the structure as given.", "Through its 6 F, Na shares corners with 6 Be. Through its 4 F, Be shares corners with 3 Na. That count leaves out Rb.", "The relaxed crystal is itself among the listed phases, one from the Materials Project, and the Materials Project or the COD lists a sample in its space group.", "No moments survive from a start with parallel spins.", "The band gap is indirect, from K to Γ. The least direct gap lies at Γ."]}, "run_times": {"relaxation_and_ground_state": ["r²SCAN single point, 3 runs (14 atoms): from 8 s (48 k-points, spin-polarised) to 11 s (240 k-points) on 4 vCPUs (AMD EPYC), summing to 28 s.", "r²SCAN relaxation, 2 runs (14 atoms): 10 s (48 k-points, 6 steps) and 10 s (36 k-points, 5 steps) on 4 vCPUs (AMD EPYC).", "r²SCAN single point with band energies, 2 runs (14 atoms, 48 k-points): 6 s (bands at 39 k-points) and 8 s (bands at 7 k-points) on 4 vCPUs (AMD EPYC).", "Together these used 4.1 vCPU-minutes."]}}